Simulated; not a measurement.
{"formula": "La3Ni4P4O2", "space_group": "I4/mmm", "property": "relaxed structure and formation energy", "method": {"name": "r²SCAN", "program": "dft", "known_error": "On compounds other than oxides and halides in our tests, it missed measured formation enthalpies by 0.06 eV per atom and volumes by 1.6% on average. Its competing phases and elements may have used any of our builds. Put on one zero, their energies agreed within 0.13 meV per atom in nine of ten, but about one magnetic run in fifty ended in another state."}, "notes": ["A learned potential took the relaxation's first steps, and DFT finished it. No distortion of lower symmetry was looked for, except any that an order of spins or orbitals brings, so the crystal may be unstable against one.", "The hull is built from a list of measured and predicted phases of these elements, in the same method. Most of those were relaxed by a learned potential and then loosely by DFT, which in a few left the potential's cell as it was.", "In our tests the cohesive energies of 22 transition metals missed by 0.4 eV per atom on average, and a compound carries its elements' errors in proportion.", "The states at the Fermi level are averaged over about 0.1 eV.", "A label such as La1 counts that element's sites, in the structure's order.", "Our list of phases has no other structure of this formula, so none was compared."], "values": {"formation_energy_eV_per_atom": -1.711, "energy_above_hull_meV_per_atom": 11, "cohesive_energy_eV_per_atom": 5.53, "band_gap_eV": 0.0, "states_at_fermi_level_per_eV_per_atom": 0.39, "unenhanced_sommerfeld_coefficient_mJ_per_K2_per_mol_of_atoms": 0.92, "density_g_per_cm3": 6.31, "volume_Å3_per_atom": 16.34, "magnetic_order": "none", "dimensions_of_bonding": 3, "is_polar": false, "nearest_neighbours_Å": {"Ni–P": 2.24, "La–O": 2.35, "La–P": 3.17}, "neighbours": {"La1": "8 P at 3.17 Å, 8 Ni at 3.25 Å and 4 La at 3.96 Å [distorted LaP₈ cube; 2 more P at 3.62 Å]", "La2": "4 O at 2.35 Å and 4 P at 3.37 Å [LaO₄P₄ square antiprism; 1 more P at 4.01 Å]", "Ni": "4 P (2 at 2.24 and 2 at 2.26 Å), 4 Ni at 2.80 Å and 2 La at 3.25 Å [NiP₄ tetrahedron, angles 103 to 124°]", "P1": "4 Ni at 2.24 Å and 4 La at 3.37 Å", "P2": "4 Ni at 2.26 Å and 4 La at 3.17 Å", "O": "4 La at 2.35 Å"}, "shortest_distances_of_other_pairs_Å": {"La–La": 3.78}, "lowest_mixture_of_other_formulas": [{"formula": "LaNiPO", "space_group": "P4/nmm", "share_of_atoms": 0.615, "formation_energy_eV_per_atom": -2.126, "structure_is_from": "the Materials Project"}, {"formula": "LaNi5P3", "space_group": "Cmcm", "share_of_atoms": 0.258, "formation_energy_eV_per_atom": -0.864, "structure_is_from": "the Materials Project"}, {"formula": "LaP", "space_group": "Fm-3m", "share_of_atoms": 0.075, "formation_energy_eV_per_atom": -1.823, "structure_is_from": "the Materials Project"}, {"formula": "La6Ni6P17", "space_group": "I-43m", "share_of_atoms": 0.052, "formation_energy_eV_per_atom": -1.038, "structure_is_from": "the Materials Project"}], "energy_above_that_mixture_meV_per_atom": 11}, "measured": ["Measured: band gap 0 eV (a metal, no gap)."], "structure": {"cell": {"a": 3.963, "c": 27.062}, "sites": [["La", "2a", 0, 0, 0], ["La", "4e", 0, 0, 0.297], ["Ni", "8g", 0, 0.5, 0.0951], ["P", "4e", 0, 0, 0.1338], ["P", "4e", 0, 0, 0.4451], ["O", "4d", 0, 0.5, 0.25]], "relaxed_in": "r²SCAN", "before_relaxation": {"source": "a calculated one from the Open Quantum Materials Database", "space_group": "I4/mmm", "cell": {"a": 3.982, "c": 25.995}, "sites": [["La", "2a", 0, 0, 0], ["La", "4e", 0, 0, 0.2985], ["Ni", "8g", 0, 0.5, 0.0924], ["P", "4e", 0, 0, 0.1297], ["P", "4e", 0, 0, 0.4483], ["O", "4d", 0, 0.5, 0.25]]}}, "notes_on_the_results": {"notes": ["Through its 8 P, La1 shares faces with 4 La, edges with 4 La and 8 Ni, and corners with 16 Ni. Through its 4 P and 4 O, La2 shares faces with 4 La, edges with 4 La and 4 Ni, and corners with 4 La and 8 Ni. Through its 4 P, Ni shares edges with 4 La and 4 Ni, and corners with 8 La and 4 Ni (Ni–P–Ni 122 to 124°).", "The formation energy is relative to double hcp La, ferromagnetic fcc Ni, black P (measured enthalpies usually start from red P or else from white P, which lies higher) and O₂ molecules.", "No lower state came from starting with parallel or opposed spins."]}, "run_times": {"relaxation_and_ground_state": ["r²SCAN single point, 9 runs (13 atoms): from 12 s (200 k-points, light settings) to 30 s (243 k-points, spin-polarised, light settings) on 4 vCPUs (AMD EPYC), summing to 3.2 min.", "r²SCAN single point, 3 runs (spin-polarised, light settings): from 11 s (13 atoms, 243 k-points) to 16 s (26 atoms, 100 k-points) on 16 vCPUs (AMD EPYC), summing to 39 s.", "r²SCAN relaxation, 2 runs (13 atoms): 14 s (484 k-points, 5 steps) and 16 s (200 k-points, 9 steps) on 16 vCPUs (AMD EPYC).", "r²SCAN single point with band energies (13 atoms, 200 k-points, bands at 119 k-points): 11 s on 16 vCPUs (AMD EPYC).", "Together these used 34 vCPU-minutes."]}}